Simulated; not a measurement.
{"formula": "PbSn2As2", "space_group": "R-3m", "property": "orbital make-up of the electronic states", "method": {"name": "r²SCAN+rVV10, with Löwdin's projections of the states", "program": "our DFT code", "known_error": "In our tests on 61 crystals, our DFT code and VASP agreed within 0.05 eV on a centre and 1 point on a share nine times in ten, but another choice of orbitals often changes a share by 10 to 60% of itself, and typically moves a centre by 0.1 eV, or by 0.3 for an early metal's d and 0.7 for a metal's p."}, "notes": ["Our DFT code projects the states on free atoms' orbitals, made orthogonal by Löwdin's method, and our own script averages over energy, so counts and shares are approximate.", "A shell's centre is the mean energy of the middle 80% of its filled states, over all its element's atoms, and its marks are the means around their 10% and 90% points. Its count includes its share of the bonds, so a formally empty shell has one too.", "Energies are from the Fermi level, and states are counted down to −17 eV. A shell may have gaps between its marks, so its centre is a mean and needn't be a level. Weight in a distant band can pull a mark far out, and the centre too.", "Densities of states are of both spins, and are converged to about 5%, except beside narrow peaks and in dips. Those at the Fermi level are averaged over about 0.1 eV, so beside a steep edge they take in its tail.", "The rest of the states lies in shells that aren't named, such as most elements' outer s, or in no orbital, as between the atoms.", "These states are calculated without spin–orbit coupling, which would split Pb 6p and Sn 5p."], "structure": {"cell": {"a": 4.135, "c": 26.61}, "sites": [["Pb", "3a", 0, 0, 0], ["Sn", "6c", 0, 0, 0.2081], ["As", "6c", 0, 0, 0.4055]], "relaxed_in": "r²SCAN+rVV10", "starting_structure": "a calculated one from the Alexandria database"}, "values": {"filled_shells": {"Pb 6s": {"electrons_per_atom": 1.9, "centre_eV": -8.2, "lower_mark_eV": -11.0, "upper_mark_eV": -2.7}, "Pb 6p": {"electrons_per_atom": 1.8, "centre_eV": null, "lower_mark_eV": null, "upper_mark_eV": -0.9}, "Sn 5s": {"electrons_per_atom": 1.6, "centre_eV": -6.99, "lower_mark_eV": -10.9, "upper_mark_eV": -2.0}, "Sn 5p": {"electrons_per_atom": 2.2, "centre_eV": -3.92, "lower_mark_eV": null, "upper_mark_eV": -1.2}, "As 4s": {"electrons_per_atom": 1.6, "centre_eV": -11.04, "lower_mark_eV": -12.7, "upper_mark_eV": -5.9}, "As 4p": {"electrons_per_atom": 3.6, "centre_eV": -3.3, "lower_mark_eV": -7.7, "upper_mark_eV": -1.2}}, "states_at_the_fermi_level_per_eV_per_atom": 0.26, "mean_states_per_eV_per_atom_in_ranges_from_the_fermi_level": {"−1.5 to 0 eV": 0.31, "−0.3 to 0 eV": 0.24, "0 to 0.3 eV": 0.28, "0 to 1.5 eV": 0.47}, "shares_at_the_fermi_level_percent": {"Sn 5p": 28, "Pb 6p": 26, "As 4p": 22, "Sn 5s": 12, "As 4s": 7, "Pb 6s": 2, "the rest": 3}, "states_at_the_fermi_level_per_eV_per_atom_of_its_element": {"Pb 6s": 0.02, "Pb 6p": 0.34, "Sn 5s": 0.079, "Sn 5p": 0.18, "As 4s": 0.043, "As 4p": 0.14}}, "ground_state": {"method": "r²SCAN+rVV10", "program": "our DFT code", "energy_above_hull_meV_per_atom": 0, "magnetic_order": "none"}, "notes_on_the_results": {"notes": ["Part of Pb 6p lies far down, among the s bands, which pull its lower mark down to −11.6 eV, and can pull its centre too, which comes out at −4.12 eV, so neither is given as a value.", "Part of Sn 5p lies far down, among the s bands, which pull its lower mark down to −10.5 eV, so that isn't given as a value.", "Within 1.5 eV of the Fermi level the density of states, per eV and atom and averaged over about 0.1 eV, is highest (0.64) at +1.15 eV. Within 1.5 eV of the Fermi level it is lowest (0.22) at −0.45 eV."]}, "run_times": {"this_property": ["Our DFT code, r²SCAN+rVV10 single point with density of states (5 atoms, 10×10×10 k-mesh, 19×19×19 k-mesh for the density of states): 53 s on 16 vCPUs (Intel Xeon)."]}}